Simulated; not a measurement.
{"step": "CHNH* → CNH* + H*", "face": "HfSi(210)", "about": "Part of a network of reactions for the thermal atomic layer deposition of HfSi on itself. The slab was cut from the crystal at rev-vdW-DF2's lattice (a = 6.878, b = 3.778, c = 5.234 Å), and is 6.0 Å thick, with its lowest 42% of atoms held and Si outermost. In rev-vdW-DF2 it had the lowest surface energy of 39 endings of 9 low-index faces that aren't polar, each in its smallest cell, at chemical potentials midway between those of the film's equilibria with its two neighbouring solids. In rev-vdW-DF2's tests of this slab with Cl, CO and an adatom, a finer k-mesh than the energies' moved an energy of adsorption by up to 0.004 eV (0.2%), a wider cell (where the site was the same) by 0.009 eV (0.5%), and more held layers by 0.07 eV (4.1%), where the percentages are of those energies' mean size.", "method": "Plane-wave PAW DFT in our DFT code. rev-vdW-DF2 made the structures and vibrations, from starts that learned potentials proposed, and r²SCAN+rVV10, optB88-vdW and RPBE are single points on those structures. optB88-vdW is close kin to rev-vdW-DF2, so their agreement shows little, and RPBE has no dispersion, so it binds large fragments too weakly. A star marks what is adsorbed. Each fragment is alone in its cell on a clean face, where a film that grows is crowded and rough. Energies are electronic, with no zero-point energy unless they say so. The slab is Hf24Si24, with its lowest 20 atoms held, in a cell of 1.07 nm² by 22.5 Å, with a dipole correction. Its k-mesh is 2×2 shifted for structures and 3×3 for energies, which are extrapolated from a Gaussian smearing of 0.2 eV. Each energy had a search for lower electronic states. rev-vdW-DF2's also tested for a magnet, and the other methods have spin only where it found one. Wavenumbers are with the slab held still, so by the reduced mass the stretch of a bond to one of its atoms is too low, by up to about half where that atom is much the lighter. Reactants and products are each at their lowest found, and apart, from runs that aren't among those timed here. Atoms count as bonded within 1.22 times the sum of their covalent radii plus 0.1 Å, and hollows of different stacking aren't told apart.", "search": "The learned potential PET-MAD began 18 scans and 40 guesses with the bonds half made, and refined the lowest, which it also tried at 24 other places. Another learned potential climbed from 32 copies of the lowest tops. DFT tried 3 of the lowest paths, and a lower one may exist. Moves between sites and conformers are taken to be faster than the step. One calculator jumped between all these structures, which is the likely cause of any warning on its trajectory's energy.", "known_errors": ["Against 15 barriers of small molecules on Ru, Rh, Ir and NiAl, derived from measurements (three are those of functionals that match molecular beams, one of them RPBE), the mean absolute error was 0.41 eV (46% of the mean size) in rev-vdW-DF2, 0.50 (55%) in r²SCAN+rVV10, 0.35 (39%) in optB88-vdW and 0.16 (18%) in RPBE. On average rev-vdW-DF2 put the 7 from the gas 0.56 eV (77%) too low, the 5 splittings on the surface 0.29 eV (31%) too low and the 3 recombinations 0.28 eV (22%) too high. In rev-vdW-DF2, 29 differences between them of over 0.2 eV (0.87 on average) were 58% off, and 86% had the right sign. So rev-vdW-DF2 missed our pass mark (0.2 eV and 25%, with differences under 50% off and 85% right in sign). RPBE met it. Trends between faces are barely tested. No measured case had a halogen, a precursor or a large ligand, or was on Mo or a silicide.", "A random 162 steps were searched again on PET-MAD alone, about three times as hard and from another seed. In rev-vdW-DF2 its top was over 0.1 eV lower (about 14% of a typical barrier) in 24, and that much higher in 11. Only 10 of the lower ones were converged saddles that lead to the products, and those were at most 0.5 eV lower.", "As a test of the program alone, VASP made r²SCAN+rVV10 single points on the same structures for 1099 steps of smaller fragments without spin. Its barriers differed from our DFT code's by a mean 0.004 eV (0.6% of their mean size), and by at most 0.03."], "outcome": "The top is a saddle that was converged on DFT's forces, with a negative curvature along its mode. DFT relaxations from its two sides gave the structures before and after it. Those could stop at 0.05 eV/Å, so either may be a shelf and no true minimum.", "top_above_the_reactants_eV": {"rev-vdW-DF2": 0.86, "r²SCAN+rVV10": 0.91, "optB88-vdW": 0.9, "RPBE": 0.85, "range": "0.06 eV, 7% of their mean size (0.05 eV without RPBE)"}, "reaction_energy_eV": {"rev-vdW-DF2": 0.38, "r²SCAN+rVV10": 0.44, "optB88-vdW": 0.42, "RPBE": 0.54, "range": "0.16 eV, 36% of their mean size (0.06 eV without RPBE)", "signs": "agree"}, "rates": {"about": "By transition-state theory, at kT/h over the highest in free energy of the top and the two sides, with no tunnelling, diffusion or count of equivalent paths. Where two fragments meet, a constant is per site, and is to be multiplied by both coverages. The adsorbate's atoms vibrate harmonically on a rigid slab, with imaginary modes and those under 50 cm⁻¹ raised to that, which understates the entropy of what is loosely bound.", "°C": [200, 300, 400], "forward": {"rev-vdW-DF2_zero_point_change_to_the_top_eV": -0.19, "rev-vdW-DF2_prefactor_over_the_top_at_300_°C_per_s": "2.4e+13", "log10_rate_constant_per_s": {"rev-vdW-DF2": [6.2, 7.5, 8.5], "r²SCAN+rVV10": [5.6, 7.1, 8.1], "optB88-vdW": [5.8, 7.2, 8.2], "RPBE": [6.2, 7.5, 8.5], "range": [0.6, 0.4, 0.4], "range_without_RPBE": [0.6, 0.4, 0.4]}}, "backward": {"rev-vdW-DF2_zero_point_change_to_the_top_eV": -0.06, "rev-vdW-DF2_prefactor_over_the_top_at_300_°C_per_s": "2.0e+13", "log10_rate_constant_per_s": {"rev-vdW-DF2": [8.7, 9.6, 10.2], "r²SCAN+rVV10": [8.8, 9.6, 10.2], "optB88-vdW": [8.7, 9.6, 10.2], "RPBE": [10.5, 11.1, 11.5], "range": [1.8, 1.5, 1.3], "range_without_RPBE": [0.1, 0.0, 0.0]}}}, "in_rev-vdW-DF2": {"apart": {"CHNH*": "C to 1 Hf and 1 Si; N to 2 Hf", "CNH*": "C to 2 Hf and 1 Si; N to 2 Hf", "H*": "H to 2 Hf"}, "along_the_path": {"before": {"eV_against_the_top_on_the_structures_mesh": -0.55, "parting_C1–H2_Å": 1.11, "bonded": "C to 2 Hf; N to 1 Hf"}, "top": {"eV_against_the_top_on_the_structures_mesh": 0.0, "parting_C1–H2_Å": 1.5, "bonded": "C to 2 Hf; H to 1 Hf; N to 1 Hf"}, "after": {"eV_against_the_top_on_the_structures_mesh": -0.35, "parting_C1–H2_Å": 2.44, "bonded": "C to 2 Hf; H to 2 Hf; N to 1 Hf"}}, "at_the_top": {"bonds_to_the_slab_Å": {"C1–Hf(s)": [2.12, 2.35], "H2–Hf(s)": [1.98], "N3–Hf(s)": [2.2]}, "own_bonds_Å": {"C1–N3": 1.29, "N3–H4": 1.02}, "bader_charge_e": -1.11, "bader_charges_e": {"C1": -0.0, "H2": -0.21, "N3": -1.3, "H4": 0.4}, "work_function_eV": {"clean": 4.4, "with_it": 4.12}, "d_band_centre_of_the_bonded_atoms_when_clean_eV": 1.42, "largest_move_of_a_slab_atom_Å": 0.29, "wavenumbers_cm-1": "905i 139 292 360 410 446 478 666 1026 1382 1466 3400", "structure_Å": "C1 0.00 0.00 0.98; H2 0.50 -1.40 0.78; N3 -1.05 0.28 1.68; H4 -1.18 0.06 2.67; Hf(s) 1.23 -0.32 -0.71; Hf(s) -1.71 1.02 -0.28"}}, "run_times": ["a search for a fragment's poses with the learned potential PET-MAD (52 atoms): 157 s on 16 vCPUs (Intel Xeon).", "a search for a step's saddles with the learned potential PET-MAD (52 atoms): 283 s on 16 vCPUs (AMD EPYC).", "rev-vdW-DF2 search for a saddle and its ends in our DFT code, with the learned potential PET-MAD choosing the steps (52 atoms): 533 s on 16 vCPUs (AMD EPYC).", "rev-vdW-DF2 relaxation of a slab in our DFT code (48 atoms): 69 s on 16 vCPUs (Intel Xeon).", "rev-vdW-DF2 single point on a slab in our DFT code, with a search for lower electronic states, 3 runs (48 to 52 atoms): 25 to 1,521 s each on 16 vCPUs (Intel Xeon).", "r²SCAN+rVV10 single point on a slab in our DFT code, with a search for lower electronic states, 2 runs (48 to 52 atoms): 90 to 255 s each on 16 vCPUs (AMD EPYC, Intel Xeon).", "optB88-vdW single point on a slab in our DFT code, with a search for lower electronic states, 2 runs (48 to 52 atoms): 50 to 65 s each on 16 vCPUs (AMD EPYC, Intel Xeon).", "RPBE single point on a slab in our DFT code, with a search for lower electronic states, 2 runs (48 to 52 atoms): 24 to 40 s each on 16 vCPUs (AMD EPYC, Intel Xeon).", "searches for saddles and their ends with a learned potential, and not DFT (52 atoms): 24 s on one shared H100.", "rev-vdW-DF2 force constants of an adsorbate by finite differences in our DFT code (52 atoms): 423 s on 16 vCPUs (AMD EPYC)."]}